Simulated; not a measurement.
{"formula": "FrOs2O6", "space_group": "Fd-3m", "property": "electric field gradients and quadrupole couplings", "method": {"name": "r²SCAN", "program": "dft", "known_error": "These runs use the DFT code's usual PAW data, as the ground state did."}, "notes": ["The gradients are for atoms at rest. Vzz is the tensor's principal value of largest size. A coupling is the size of eQVzz/h, for the isotope's tabulated quadrupole moment Q (Stone, IAEA, INDC(NDS)-0833, 2021).", "Spin–orbit coupling is left out, which can move the gradients at and beside Os. In our tests it moved some heavy elements' by next to nothing, and Bi's in Bi₂Se₃ by over half.", "We haven't compared a gradient at Fr and Os with measurement, so the known error doesn't cover it.", "The gradient at Os depends on how its open d shell is filled, which spin–orbit coupling, left out here, can change. In our tests on four salts of Fe with nearly degenerate d orbitals, the splittings were mostly 1.6 to 3 times too large.", "The remaining notes are on the crystal's structure and ground state.", "Rough estimates, from structures that learned potentials relaxed, put some other structures of this formula higher, and DFT didn't calculate them.", "Nearly all the compounds of Fr from which the hull is built are copies of like elements' compounds, so a missing competing phase is likelier than usual.", "Without a U, r²SCAN can turn an insulating oxide or halide with moments into a metal.", "The magnetic orders were compared without spin–orbit coupling, which is strong on Os, and can change which is lowest.", "r²SCAN can give a metal moments that are too large, or that the real one lacks, and can choose the wrong order."], "caution": "Some of these results are doubtful; see the notes after them.", "structure": {"origin_choice": 2, "cell": {"a": 10.179}, "sites": [["Fr", "8a", 0.125, 0.125, 0.125], ["Os", "16d", 0.5, 0.5, 0.5], ["O", "48f", 0.4363, 0.125, 0.125]], "relaxed_in": "r²SCAN", "starting_structure": "a guess, made by putting other elements into another crystal's structure, with its cell estimated from like compounds, by learned potentials and a fit to DFT's volumes"}, "values": {"sites": {"Fr": {"Vzz_1e21_V_per_m2": -9.2, "asymmetry": 0.83}, "Os": {"Vzz_1e21_V_per_m2": -11.3, "asymmetry": 0.24, "Vzz_axis": "along ⟨111⟩", "isotope": "189Os", "quadrupole_coupling_size_MHz": 235, "highest_NQR_line_MHz": 119}, "O": {"Vzz_1e21_V_per_m2": 7.55, "asymmetry": 0.4, "isotope": "17O", "quadrupole_coupling_size_MHz": 4.67, "highest_NQR_line_MHz": 1.36}}}, "ground_state": {"method": "r²SCAN", "program": "dft", "energy_above_hull_meV_per_atom": 0, "magnetic_order": "antiferromagnetic"}, "notes_on_the_results": {"notes": ["By Löwdin's projections in the DFT code, Os's d orbitals hold 5.70 electrons, and dxy + dx²−y² − (dxz + dyz)/2 − dz² is −0.06, with z along the axis of Vzz. These counts move charge from anions to cations, so they compare only between sites with like neighbours, and to about 0.03 electron. A positive imbalance makes Vzz more positive, but uneven p orbitals, which aren't counted, often outweigh it.", "At Fr and O, a coarser mesh of k-points may change the gradient by up to a quarter, or by 0.04 × 10²¹ V/m² where it is small.", "The gradients are those of the magnetic state, whose order, uneven filling of the orbitals or slight distortion can give a site a gradient or an asymmetry that the structure's symmetry forbids. Where it makes a site's atoms differ, the largest is given. Vzz runs from +6.05 to +7.55 at O. An NQR line leaves out the hyperfine field of that order, which would split it.", "Where the asymmetry is near 1, Vzz's sign and axis say little.", "The remaining notes are on the crystal's structure and ground state.", "In its magnetic order, a distortion shifts atoms by up to 0.07 Å, which is averaged out in the structure that is given.", "Spin–orbit coupling takes the ground state's density of states at the Fermi level from 0.27 to 0.34 per eV per atom."]}, "run_times": {"this_property": ["r²SCAN single point with electric field gradients (36 atoms, 245 k-points, spin-polarised): 84 s on 16 vCPUs (Intel Xeon).", "r²SCAN single point with electric field gradients on a coarser k-mesh as a check (36 atoms, 96 k-points, spin-polarised): 6.3 min on 4 vCPUs (Intel Xeon).", "r²SCAN single point (36 atoms, 245 k-points, spin-polarised): 2.1 min on 16 vCPUs (Intel Xeon).", "Together these used 81 vCPU-minutes."]}}